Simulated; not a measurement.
{"formula": "VAs", "space_group": "I4_1md", "property": "electric field gradients and quadrupole couplings", "method": {"name": "r²SCAN", "program": "dft", "known_error": "In our tests on 74 crystals, none a known magnet or with a U, 83 quadrupole couplings lay typically 10% from the measured ones, but small ones can be far off, and in four salts with nearly degenerate d orbitals Fe's Mössbauer splittings were mostly 1.6 to 3 times too large."}, "notes": ["The gradients are for atoms at rest. Vzz is the tensor's principal value of largest size. A coupling is the size of eQVzz/h, for the isotope's tabulated quadrupole moment Q (Stone, IAEA, INDC(NDS)-0833, 2021).", "The gradients are those of the magnetic state, whose order, uneven filling of the orbitals or slight distortion can give a site a gradient or an asymmetry that the structure's symmetry forbids. Where it makes a site's atoms differ, the largest is given. An NQR line leaves out the hyperfine field of that order, which would split it."], "caution": "Some of these results are doubtful; see the notes after them.", "values": {"sites": {"V": {"Vzz_1e21_V_per_m2": 1.62, "asymmetry": 0.02, "isotope": "51V", "quadrupole_coupling_size_MHz": 2.04, "highest_NQR_line_MHz": 0.436}, "As": {"Vzz_1e21_V_per_m2": 3.61, "asymmetry": 0.55, "Vzz_axis": "along c", "isotope": "75As", "quadrupole_coupling_size_MHz": 27.2, "highest_NQR_line_MHz": 14.3}}}, "structure": {"cell": {"a": 3.294, "c": 11.213}, "sites": [["V", "4a", 0, 0, 0], ["As", "4a", 0, 0, 0.4174]], "relaxed_in": "r²SCAN", "starting_structure": "a calculated one from the Alexandria database"}, "ground_state": {"method": "r²SCAN", "program": "dft", "energy_above_hull_meV_per_atom": 121, "magnetic_order": "antiferromagnetic"}, "notes_on_the_results": {"notes": ["By Löwdin's projections, As's p orbital along the axis of Vzz holds 1.21 electrons, and the two across it 1.26 each on average. These counts move charge from anions to cations, so they compare only between sites with like neighbours, and to about 0.03 electron. In our tests an imbalance of under 0.2 electron followed the gradient poorly.", "At V, a coarser mesh of k-points may change the gradient by up to a quarter, or by 0.04 × 10²¹ V/m² where it is small.", "The remaining notes are on the crystal's structure and ground state.", "The crystal lies 121 meV per atom above another structure of this formula, one from the Materials Project in space group Cmcm.", "DFT often gives a metal weak moments that the real one lacks, so this one's may not be real.", "The ground state's bands, in r²SCAN, touch or overlap only slightly, and that functional can close a real gap."]}, "run_times": {"this_property": ["r²SCAN single point with electric field gradients, 2 runs (4 atoms, spin-polarised): 2.4 min (6,561 k-points) and 3.0 min (18,000 k-points) on 16 vCPUs.", "r²SCAN single point (4 atoms, 3,456 k-points, spin-polarised): 55 s on 16 vCPUs (AMD EPYC).", "Together these used 1.7 vCPU-hours."]}}